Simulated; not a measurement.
{"formula": "NdCo2Si2", "space_group": "I4/mmm", "property": "Bader charges", "method": {"name": "r²SCAN, with Bader's analysis of the density", "program": "our DFT code", "known_error": "In our tests on ten compounds of lanthanides with 4f in the core, our DFT code's charge on the lanthanide was 0.03 to 0.08 e higher than VASP's, and no other element's differed by more."}, "notes": ["A Bader charge is not an oxidation state: in a salt it's usually smaller, and in an alloy it also counts how the atoms share the space.", "Our own script averages the atoms' charges, and gives any maximum of the density on a bond between two like atoms of a non-metal or metalloid to those atoms.", "Electrons between the atoms, as in an electride, count as an atom's unless the density has a maximum there.", "The remaining notes are on the crystal's structure and ground state.", "Nd is calculated as trivalent, with its 4f electrons held in the core, so their moment and levels are left out. Its PAW file is pslibrary's, regenerated with an added f projector that was set by agreement with VASP.", "r²SCAN puts the magnetic metals Cr, Fe and Co too low in energy beside many of their compounds, so one that has been made can seem unstable, most of all where that element is among its competing phases."], "structure": {"cell": {"a": 3.91, "c": 10.004}, "sites": [["Nd", "2a", 0, 0, 0], ["Co", "4d", 0, 0.5, 0.25], ["Si", "4e", 0, 0, 0.3651]], "relaxed_in": "r²SCAN", "starting_structure": "a measured one from the Crystallography Open Database"}, "values": {"mean_charges_e": {"Nd": 1.54, "Co": -0.57, "Si": -0.2}, "mean_basin_volumes_Å3": {"Nd": 17.9, "Co": 13.8, "Si": 15.5}}, "ground_state": {"method": "r²SCAN", "program": "our DFT code", "energy_above_hull_meV_per_atom": 5, "magnetic_order_without_4f_moments": "none"}, "notes_on_the_results": {"notes": ["The remaining notes are on the crystal's structure and ground state.", "The crystal lies 5 meV per atom above another structure of this formula, one from the Materials Project in space group I4/mmm, which starts out like this one and relaxes to a lower minimum."]}, "run_times": {"this_property": ["Our DFT code, r²SCAN single point with Bader charges (5 atoms, 1,125 k-points): 16 s on 4 vCPUs (AMD EPYC)."]}}